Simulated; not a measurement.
{"formula": "AlH3", "space_group": "R-3c", "property": "relaxed structure and ground state", "method": {"name": "RPBE", "program": "dft", "in_general": "The crystal is relaxed with density functional theory in a plane-wave PAW code, using RPBE, a GGA functional, with spin. DFT starts from a learned potential's guess (PET-MAD or PET-OMat) where that lies near the starting structure, and from the starting structure too where the guess goes far. A few collinear magnetic orders are tried wherever a moment survives, and the relaxation keeps the starting symmetry unless such an order lowers it. All this is at 0 K, for perfectly ordered crystals, without zero-point energy, spin–orbit coupling, a Hubbard U or long-range dispersion forces."}, "values": {"volume_Å3_per_atom": 9.41, "density_g_per_cm3": 1.32, "formation_energy_eV_per_atom": 0.057, "band_gap_eV": 1.51, "least_direct_gap_eV": 1.77, "magnetic_order": "none"}, "structure": {"cell": {"a": 4.677, "c": 11.922}, "sites": [["Al", "6b", 0, 0, 0], ["H", "18e", 0.4082, 0, 0.25]], "relaxed_in": "RPBE", "starting_structure": "a calculated one from the Materials Project", "before_relaxation": {"space_group": "R-3c", "cell": {"a": 4.407, "c": 11.711}, "sites": [["Al", "6b", 0, 0, 0], ["H", "18e", 0.3674, 0, 0.25]]}}, "notes_on_the_results": {"notes": ["Relaxed AlH₃: space group R-3c, 8 atoms in the primitive cell, 9.41 Å³ per atom, 1.32 g/cm³", "Neighbours: Al has 6 H at 1.73 Å [AlH₆ octahedron]. H has 2 Al at 1.73 Å (151° apart). The shortest Al–Al distance is 3.35 Å.", "Formation energy: 0.057 eV per atom, from fcc Al (space group Fm-3m) and H₂ molecules.", "Magnetism: no moments survive from a start with parallel spins.", "Band gap (RPBE): 1.51 eV, indirect, from the zone-boundary point k = (0, 0.5, 1) to Γ. The least direct gap is 1.77 eV, at Γ. Here k is in the reciprocal axes of the conventional cell."]}, "run_times": {"this_calculation": ["RPBE single point, 2 runs (8 atoms): 3 s (5×5×5 k-mesh, spin-polarised) and 3 s (8×8×8 k-mesh) on 4 vCPUs (AMD EPYC).", "RPBE relaxation (8 atoms, 5×5×5 k-mesh, 10 steps): 5 s on 4 vCPUs (AMD EPYC).", "RPBE single point with band energies, 2 runs (8 atoms, 5×5×5 k-mesh): 3 s (bands at 19 k-points) and 4 s (bands at 101 k-points) on 4 vCPUs (AMD EPYC).", "Together these used 72 vCPU-seconds."]}}